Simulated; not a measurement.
{"formula": "Na2Al2Si3O10·3H2O", "space_group": "Cc", "property": "band gap", "method": {"name": "HSE06, without phonons or spin–orbit coupling, but for the values that name the coupling", "program": "dft"}, "notes": ["Coordinates of k are in the reciprocal axes of the conventional cell."], "caution": "The crystal's structure or ground state is in some doubt; see the notes after the results.", "values": {"band_gap_eV": 6.43, "gap_type": "direct", "valence_top_at": "Γ", "conduction_bottom_at": "Γ", "least_direct_gap_eV": 6.43, "band_gap_with_spin_orbit_eV": 6.43}, "structure": {"cell": {"a": 6.478, "b": 19.244, "c": 9.928, "beta": 111.26}, "sites": [["Na", "4a", 0, 0.1211, 0], ["Na", "4a", 0.176, 0.3289, 0.6725], ["Al", "4a", 0.1821, 0.2155, 0.432], ["Al", "4a", 0.2784, 0.0411, 0.6108], ["H", "4a", 0.1068, 0.459, 0.5221], ["H", "4a", 0.3129, 0.4719, 0.6573], ["H", "4a", 0.3568, 0.1368, 0.8958], ["H", "4a", 0.3217, 0.2113, 0.9424], ["H", "4a", 0.5784, 0.4875, 0.352], ["H", "4a", 0.3695, 0.5032, 0.3825], ["Si", "4a", 0.0637, 0.3302, 0.2071], ["Si", "4a", 0.3267, 0.3649, 0.9982], ["Si", "4a", 0.3644, 0.0803, 0.3315], ["O", "4a", 0.0158, 0.0778, 0.5526], ["O", "4a", 0.1228, 0.3979, 0.8605], ["O", "4a", 0.2016, 0.2974, 0.3637], ["O", "4a", 0.3205, 0.1623, 0.9692], ["O", "4a", 0.2254, 0.1503, 0.3248], ["O", "4a", 0.2449, 0.4371, 0.5824], ["O", "4a", 0.2334, 0.3404, 0.1207], ["O", "4a", 0.2661, 0.0414, 0.1783], ["O", "4a", 0.3581, 0.0288, 0.4598], ["O", "4a", 0.4617, 0.0969, 0.735], ["O", "4a", 0.365, 0.2215, 0.6121], ["O", "4a", 0.4248, 0.4727, 0.3253], ["O", "4a", 0.4096, 0.2976, 0.931]], "relaxed_in": "r²SCAN", "starting_structure": "a calculated one from the Materials Project"}, "ground_state": {"method": "r²SCAN", "program": "dft", "energy_above_hull_meV_per_atom": 28, "band_gap_eV": 5.3, "magnetic_order": "none"}, "notes_on_the_results": {"notes": ["The valence bands are as high at the zone-boundary point k = (0, 1, 0), to within 0.01 eV.", "Spin–orbit coupling doesn't change the gap in r²SCAN on this structure, and so is taken not to change HSE06's.", "The remaining notes are on the crystal's structure and ground state.", "The crystal's relaxation moved far from the starting structure."], "on_the_method": {"known_error": "In our tests on 19 crystals other than halides to which it gave over 6 eV, HSE06 missed the measured gap, mostly an edge of absorption, by 0.65 eV on average, and was usually too narrow."}}, "run_times": {"this_property": ["HSE06 single point with band energies (52 atoms, 10 k-points, bands at 4 k-points): 44 s on 16 vCPUs (AMD EPYC).", "r²SCAN+SOC single point with band energies (52 atoms, 20 k-points, with a search for the band edges over many further k-points): 2.5 min on 16 vCPUs (AMD EPYC).", "Together these used 53 vCPU-minutes.", "Of these, the runs added for a study of the band edges with spin–orbit coupling (methods run: r²SCAN+SOC) used 41 vCPU-minutes.", "A calculation may also rest on runs that weren't added for it."]}}